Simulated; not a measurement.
{"formula": "Sr2PdCu3As4", "space_group": "P-4m2", "property": "plasma frequency and Fermi velocity", "method": {"name": "r²SCAN", "program": "The DFT code and BoltzTraP2 26.3.1", "known_error": "In our tests on 28 metals, its plasma frequencies missed the measured ones by 13% in the median and were mostly too high, most of all in the magnets Fe and FeSn, at 1.7 and 2.6 times the measured."}, "notes": ["BoltzTraP2 interpolated the bands from 1768 irreducible k-points. The sums over the Fermi surface are at 300 K, without spin–orbit coupling. The plasma frequency is Drude's, unscreened. All electrons are taken to have one mean free path λ, which isn't calculated. Correlations that make electrons heavier are left out."], "structure": {"cell": {"a": 4.361, "c": 9.958}, "sites": [["Sr", "2g", 0, 0.5, 0.25], ["Pd", "1a", 0, 0, 0], ["Cu", "1b", 0.5, 0.5, 0], ["Cu", "2g", 0, 0.5, 0.621], ["As", "1c", 0.5, 0.5, 0.5], ["As", "1d", 0, 0, 0.5], ["As", "2g", 0, 0.5, 0.8666]], "relaxed_in": "r²SCAN", "starting_structure": "a calculated one from the Alexandria database"}, "values": {"plasma_frequency_eV": 4.35, "rms_fermi_velocity_1e5_m_per_s": 5.79, "resistivity_times_mean_free_path_1e-16_ohm_m2": 17.1, "lowest_plasma_frequency_eV": 2.96, "highest_plasma_frequency_eV": 4.89, "resistivity_times_mean_free_path_along_best_axis_1e-16_ohm_m2": 14.0, "resistivity_times_mean_free_path_along_worst_axis_1e-16_ohm_m2": 30.4}, "ground_state": {"method": "r²SCAN", "program": "dft", "energy_above_hull_meV_per_atom": 26, "magnetic_order": "none"}, "notes_on_the_results": {"notes": ["The plasma frequency is 4.89 eV in the ab plane and 2.96 along c, with a root mean square of 4.35. On their own k-mesh, these sums have 0.41 states per eV and atom at the Fermi level.", "The resistivity times λ is 14.0 × 10⁻¹⁶ Ω m² in the ab plane and 30.4 along c, with a harmonic mean of 17.1."]}, "run_times": {"this_property": ["r²SCAN single point with band energies (10 atoms, 256 k-points, bands at 50 k-points): 29 s on 4 vCPUs (AMD EPYC).", "r²SCAN single point with band energies, 9 runs (10 atoms, 256 k-points): from 18 s (bands at 126 k-points) to 43 s (bands at 320 k-points) on 16 vCPUs (AMD EPYC), summing to 5.0 min.", "BoltzTraP2, band interpolation and Boltzmann transport, 5 runs (10 atoms, 6 bands): from 7 s (50 irreducible k-points) to 30 s (1,768 irreducible k-points) on 4 vCPUs (AMD EPYC), summing to 65 s.", "Together these used 87 vCPU-minutes."]}}